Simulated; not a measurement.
{"formula": "NbC", "space_group": "Fm-3m", "property": "relaxed structure and ground state", "method": {"name": "vdW-DF3-opt2", "program": "VASP 6.6.1", "in_general": "The crystal is relaxed with density functional theory in VASP, a plane-wave PAW code, using vdW-DF3-opt2, a nonlocal van der Waals functional, with spin. DFT starts from a learned potential's guess (PET-MAD or PET-OMat) where that lies near the starting structure, and from the starting structure too where the guess goes far. A few collinear magnetic orders are tried wherever a moment survives, and the relaxation keeps the starting symmetry unless such an order lowers it. All this is at 0 K, for perfectly ordered crystals, without zero-point energy, spin–orbit coupling or a Hubbard U. VASP gives the energies, forces and stresses, and our own optimiser moves the atoms and the cell, with the stress corrected for the finite cutoff."}, "values": {"volume_Å3_per_atom": 11.16, "density_g_per_cm3": 7.8, "formation_energy_eV_per_atom": -0.634, "band_gap_eV": 0.0, "magnetic_order": "none"}, "structure": {"cell": {"a": 4.47}, "sites": [["Nb", "4a", 0, 0, 0], ["C", "4b", 0.5, 0.5, 0.5]], "relaxed_in": "vdW-DF3-opt2", "starting_structure": "a measured one from the Crystallography Open Database", "before_relaxation": {"space_group": "Fm-3m", "cell": {"a": 4.469}, "sites": [["Nb", "4a", 0, 0, 0], ["C", "4b", 0.5, 0.5, 0.5]]}}, "measured": ["Measured at an unlisted temperature: a = 4.469 Å (Wyckoff, Crystal Structures, volume 1, 1963; COD 9008682). The relaxed volume is 0.1% larger."], "notes_on_the_results": {"notes": ["Relaxed NbC: space group Fm-3m, 2 atoms in the primitive cell, 11.16 Å³ per atom, 7.80 g/cm³", "Neighbours: Nb has 6 C at 2.23 Å and 12 Nb at 3.16 Å [NbC₆ octahedron]. C has 6 Nb at 2.23 Å.", "Formation energy: −0.634 eV per atom, from bcc Nb (space group Im-3m) and graphite (space group P6_3/mmc).", "Magnetism: no moments. No lower state came from starting with parallel spins.", "Band gap (vdW-DF3-opt2): none, so it is a metal. The density of states at the Fermi level, averaged over about 0.1 eV, is 0.37 per eV per atom."]}, "run_times": {"this_calculation": ["VASP, vdW-DF3-opt2 single point, 3 runs (2 atoms, light settings): from 11 s (12×12×12 k-mesh) to 14 s (12×12×12 k-mesh, spin-polarised) on 16 vCPUs (AMD EPYC), summing to 37 s.", "The learned potential PET-OMat, finite-difference Hessian to precondition DFT's relaxation, 2 runs (2 atoms): 8 to 9 s each on 4 vCPUs (AMD EPYC).", "VASP, vdW-DF3-opt2 relaxation, 2 runs (2 atoms, 3 steps): 31 s (2,000 k-points) and 35 s (17×17×17 k-mesh) on 16 vCPUs.", "VASP, vdW-DF3-opt2 single point with band energies (2 atoms, 2,000 k-points, bands at 177 k-points): 35 s on 16 vCPUs (AMD EPYC).", "Together these used 38 vCPU-minutes."]}}